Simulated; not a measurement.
{"formula": "Ti4Ni2O", "space_group": "Fd-3m", "property": "dilute substitutional solute", "of": {"solute": "Sr"}, "method": {"name": "r²SCAN supercell, relaxed in a fixed cell and corrected for its strain", "program": "dft", "known_error": "In pure non-magnetic metals, plain r²SCAN missed 22 measured heats of solution by 0.13 eV on average and up to 0.5, 32 changes of volume by 0.6 Å³ and up to 3.8, with transition metals' the worst, and 18 bindings with a vacancy by 0.07 eV and up to 0.2, and all three heats at saturation were 0.3 to 0.7 eV too high; no compound was checked; no magnet was checked in this functional."}, "notes": ["One atom of Sr took the place of one of Ti or Ni or O in a ferromagnetic supercell of 112 atoms that repeats every 11.3 Å, and the atoms were relaxed in the fixed cell. Each of four unlike sites was calculated.", "An element's sites are numbered in the order in which the structure lists them.", "The remaining notes are on the crystal's structure and ground state.", "r²SCAN can give a metal moments that are too large, or that the real one lacks, and can choose the wrong order."], "caution": "Some of these results are doubtful; see the notes after them.", "values": {"replaces": "Ti", "site": ["Ti", "48f", 0.4416, 0.125, 0.125], "heat_of_solution_from_its_element_eV": 2.96, "chemical_potential_of_the_replaced_atom_for_that_heat_from_its_element_eV": -0.5, "heat_of_solution_at_saturation_eV": 3.23, "change_of_volume_Å3_per_solute_atom": 13.3}, "structure": {"origin_choice": 2, "cell": {"a": 11.285}, "sites": [["Ti", "16c", 0, 0, 0], ["Ti", "48f", 0.4416, 0.125, 0.125], ["Ni", "32e", 0.207, 0.207, 0.207], ["O", "16d", 0.5, 0.5, 0.5]], "relaxed_in": "r²SCAN", "starting_structure": "a measured one from the Crystallography Open Database"}, "ground_state": {"method": "r²SCAN", "program": "dft", "energy_above_hull_meV_per_atom": 0, "magnetic_order": "ferromagnetic"}, "notes_on_the_results": {"notes": ["Those differ slightly, which adds to the error of any difference between the runs, and can by itself fail a check.", "Its heat of solution on Ti2 is 2.96 eV, counted from fcc Sr (space group Fm-3m, ferromagnetic in r²SCAN, unlike the real metal; the moments lower that metal by about 8 meV per Sr atom). That is for the growth of the host that favours the solute most, with a chemical potential, counted from the element at 0 K, of −0.50 eV for Ti, in equilibrium with solid TiNi₃ from the Materials Project and solid TiO from the Materials Project. The heat would be 3.86 eV on Ti1, 5.42 eV on Ni and 7.55 eV on O, in the growth that favours each. So those differences needn't be site preferences. The Sr prefers the site of Ti2 to that of Ni by 2.95 eV where the host is grown poorest in Ti, the site of Ti2 to that of Ni by 1.99 eV where it is poorest in Ni, and the site of Ti2 to that of Ni by 2.06 eV where it is poorest in O. At saturation the heat on Ti2 is 3.23 eV, with chemical potentials, counted from the elements at 0 K, of 0.00 eV for Sr and −0.24 eV for Ti, in equilibrium with elemental Sr, solid TiNi from the Materials Project and solid SrO from the Materials Project. The higher the heat at saturation, the less dissolves.", "With the Sr on Ti2, relaxing moves the nearest atoms: 2 O by 0.19 Å outwards. The Sr ends 0.14 Å off the site, and as nearest neighbours has 2 O at 2.34 Å and 2 Ni at 2.80 Å. By the cell's stress and the host's bulk modulus, each atom of Sr would swell the crystal by 13.3 Å³, or 104% of a mean atom's volume. For the fixed cell's strain, 0.04 eV has been taken off its energy there. For a large misfit, larger cells changed the heats by up to 0.2 eV in our three tests, and may change them by more. The Sr has next to no moment. It changes the crystal's net moment by −2.86 μB.", "On Ti1 the Sr would change the volume by +10.0 Å³, has next to no moment, and has 6 Ni at 2.71 Å and 6 Ti at 3.07 Å. On Ni it would change the volume by +13.5 Å³, has next to no moment, and has 9 Ti at 2.59 to 3.08 Å and 3 Ni at 2.76 Å. On O it would change the volume by +23.0 Å³, has a moment of 0.11 μB along the host's, and has 6 Ti at 2.51 Å.", "No site between the atoms was calculated. Each cell was relaxed again after the Sr had been pushed 0.3 Å off its place, so that no symmetry could hold it. That relaxation didn't finish for the lone Sr on Ni and the lone Sr on O. A lower form may still have been missed. Zero-point motion and the entropy of vibrations are left out."]}, "run_times": {"this_property": ["Choice of a supercell, 2 runs: 1 to 2 s each on 16 vCPUs (Intel Xeon).", "r²SCAN single point (28 atoms, 500 k-points, spin-polarised): 31 s on 16 vCPUs (AMD EPYC).", "r²SCAN single point, 6 runs (spin-polarised): from 29 s (28 atoms, 500 k-points) to 19 min (112 atoms, 5×5×5 k-mesh) on 16 vCPUs (AMD EPYC), summing to 45 min.", "r²SCAN relaxation in a fixed cell, 8 runs (112 atoms, 3×3×3 k-mesh, spin-polarised): from 2.3 min (4 steps) to 9.6 min (6 steps) on 16 vCPUs (AMD EPYC), summing to 42 min.", "r²SCAN relaxation in a fixed cell, 2 runs (112 atoms, 3×3×3 k-mesh, spin-polarised, 5 steps): 7.6 to 8.5 h each on 16 vCPUs (AMD EPYC).", "r²SCAN relaxation in a fixed cell, unfinished, 2 runs (112 atoms, 3×3×3 k-mesh, spin-polarised): 9.2 h each on 16 vCPUs (AMD EPYC).", "Together these used 576 vCPU-hours.", "Its runs, timed or not, include those on the perfect crystal, but not any shared ones behind its elements' energies and its competing phases."]}}